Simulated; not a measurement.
{"step": "CH3CH2NH2* → CH2CH2NH2* + H*", "face": "CoSi₂(110)", "about": "Part of a network of reactions for the thermal atomic layer deposition of CoSi2 on itself. The slab was cut from the crystal at rev-vdW-DF2's lattice (a = 5.349 Å), and is 7.6 Å thick, with its lowest 60% of atoms held and Co and Si outermost. In rev-vdW-DF2 its surface energy is 16% above that of the lowest face that was tried, (111), at chemical potentials midway between those of the film's equilibria with its two neighbouring solids. In rev-vdW-DF2's tests of this slab with Cl, CO and an adatom, a finer k-mesh than the energies' moved an energy of adsorption by up to 0.03 eV (1.8%), a wider cell (where the site was the same) by 0.02 eV (1.3%), and more held layers by 0.03 eV (1.8%), where the percentages are of those energies' mean size.", "method": "Plane-wave PAW DFT in our DFT code. rev-vdW-DF2 made the structures and vibrations, from starts that learned potentials proposed, and r²SCAN+rVV10, optB88-vdW and RPBE are single points on those structures. optB88-vdW is close kin to rev-vdW-DF2, so their agreement shows little, and RPBE has no dispersion, so it binds large fragments too weakly. A star marks what is adsorbed. Each fragment is alone in its cell on a clean face, where a film that grows is crowded and rough. Energies are electronic, with no zero-point energy unless they say so. The slab is Co30Si60, with its lowest 54 atoms held, in a cell of 1.21 nm² by 25 Å, with a dipole correction. Its k-mesh is 2×2 shifted for structures and 3×3 shifted for energies, which are extrapolated from a Gaussian smearing of 0.2 eV. Each energy had a search for lower electronic states. rev-vdW-DF2's also tested for a magnet, and the other methods have spin only where it found one. Wavenumbers are with the slab held still, so by the reduced mass the stretch of a bond to one of its atoms is too low, by up to about half where that atom is much the lighter. Reactants and products are each at their lowest found, and apart, from runs that aren't among those timed here. Free molecules and solids were relaxed in rev-vdW-DF2 too, in cells and meshes of their own, and each method has one cutoff for them and the slab. Atoms count as bonded within 1.22 times the sum of their covalent radii plus 0.1 Å, and hollows of different stacking aren't told apart.", "search": "The learned potential PET-MAD began 18 scans and 40 guesses with the bonds half made, and refined the lowest, which it also tried at 24 other places. Another learned potential climbed from 32 copies of the lowest tops. DFT tried 2 of the lowest paths, and a lower one may exist. Moves between sites and conformers are taken to be faster than the step. One calculator jumped between all these structures, which is the likely cause of any warning on its trajectory's energy.", "known_errors": ["Against 15 barriers of small molecules on Ru, Rh, Ir and NiAl, derived from measurements (three are those of functionals that match molecular beams, one of them RPBE), the mean absolute error was 0.41 eV (46% of the mean size) in rev-vdW-DF2, 0.50 (55%) in r²SCAN+rVV10, 0.35 (39%) in optB88-vdW and 0.16 (18%) in RPBE. On average rev-vdW-DF2 put the 7 from the gas 0.56 eV (77%) too low, the 5 splittings on the surface 0.29 eV (31%) too low and the 3 recombinations 0.28 eV (22%) too high. In rev-vdW-DF2, 29 differences between them of over 0.2 eV (0.87 on average) were 58% off, and 86% had the right sign. So rev-vdW-DF2 missed our pass mark (0.2 eV and 25%, with differences under 50% off and 85% right in sign). RPBE met it. Trends between faces are barely tested. No measured case had a halogen, a precursor or a large ligand, or was on Mo or a silicide.", "A random 162 steps were searched again on PET-MAD alone, about three times as hard and from another seed. In rev-vdW-DF2 its top was over 0.1 eV lower (about 14% of a typical barrier) in 24, and that much higher in 11. Only 10 of the lower ones were converged saddles that lead to the products, and those were at most 0.5 eV lower.", "As a test of the program alone, VASP made r²SCAN+rVV10 single points on the same structures for 1099 steps of smaller fragments without spin. Its barriers differed from our DFT code's by a mean 0.004 eV (0.6% of their mean size), and by at most 0.03."], "outcome": "The top is a saddle that was converged on DFT's forces, with a negative curvature along its mode. DFT relaxations from its two sides gave the structures before and after it. Those could stop at 0.05 eV/Å, so either may be a shelf and no true minimum.", "top_above_the_reactants_eV": {"rev-vdW-DF2": 0.96, "r²SCAN+rVV10": 0.87, "optB88-vdW": 1.08, "RPBE": 1.22, "range": "0.35 eV, 34% of their mean size (0.21 eV without RPBE)"}, "top_above_the_free_molecule_eV": {"rev-vdW-DF2": -0.3, "r²SCAN+rVV10": -0.51, "optB88-vdW": -0.23, "RPBE": 0.66, "range": "1.17 eV, 275% of their mean size (0.28 eV without RPBE)", "signs": "differ, but only by RPBE's"}, "reaction_energy_eV": {"rev-vdW-DF2": -0.01, "r²SCAN+rVV10": -0.19, "optB88-vdW": 0.03, "RPBE": 0.24, "range": "0.43 eV, 366% of their mean size (0.22 eV without RPBE)", "signs": "differ, but only by RPBE's"}, "rates": {"about": "By transition-state theory, at kT/h over the highest in free energy of the top and the two sides, with no tunnelling, diffusion or count of equivalent paths. Where two fragments meet, a constant is per site, and is to be multiplied by both coverages. The adsorbate's atoms vibrate harmonically on a rigid slab, with imaginary modes and those under 50 cm⁻¹ raised to that, which understates the entropy of what is loosely bound.", "°C": [200, 300, 400], "forward": {"rev-vdW-DF2_zero_point_change_to_the_top_eV": -0.14, "rev-vdW-DF2_prefactor_over_the_top_at_300_°C_per_s": "6.0e+11", "log10_rate_constant_per_s": {"rev-vdW-DF2": [3.1, 4.6, 5.7], "r²SCAN+rVV10": [4.0, 5.4, 6.3], "optB88-vdW": [1.8, 3.5, 4.8], "RPBE": [0.2, 2.3, 3.7], "range": [3.8, 3.1, 2.6], "range_without_RPBE": [2.2, 1.9, 1.5]}}, "backward": {"rev-vdW-DF2_zero_point_change_to_the_top_eV": -0.03, "rev-vdW-DF2_prefactor_over_the_top_at_300_°C_per_s": "1.2e+13", "log10_rate_constant_per_s": {"rev-vdW-DF2": [3.0, 4.8, 6.1], "r²SCAN+rVV10": [2.0, 4.0, 5.4], "optB88-vdW": [2.2, 4.2, 5.5], "RPBE": [2.9, 4.7, 6.0], "range": [1.0, 0.8, 0.7], "range_without_RPBE": [1.0, 0.8, 0.7]}}, "from_the_gas": {"about": "Of an ideal gas that is trapped at every collision, and then either leaves or takes this step, on 15 sites a nm².", "collisions_per_site_and_s_at_10_Pa": [12000.0, 11000.0, 10000.0], "log10_chance_per_collision": {"rev-vdW-DF2": [-1.7, -2.2, -2.6], "r²SCAN+rVV10": [-0.1, -0.5, -1.0], "optB88-vdW": [-2.4, -2.9, -3.1], "RPBE": [-11.9, -10.7, -9.8], "range": [11.8, 10.2, 8.8], "range_without_RPBE": [2.3, 2.4, 2.1]}}}, "in_rev-vdW-DF2": {"apart": {"CH3CH2NH2*": "N to 1 Co", "CH2CH2NH2*": "C to 1 Si; N to 1 Co", "H*": "H to 1 Co and 1 Si"}, "along_the_path": {"before": {"eV_against_the_top_on_the_structures_mesh": -0.81, "parting_C1–H4_Å": 1.1, "bonded": "N to 1 Si"}, "top": {"eV_against_the_top_on_the_structures_mesh": 0.0, "parting_C1–H4_Å": 1.56, "bonded": "C to 1 Co; H to 1 Co; N to 1 Si"}, "after": {"eV_against_the_top_on_the_structures_mesh": -0.31, "parting_C1–H4_Å": 2.3, "bonded": "C to 1 Co; H to 1 Co and 1 Si; N to 1 Si"}}, "at_the_top": {"bonds_to_the_slab_Å": {"C1–Co(s)": [2.18], "H4–Co(s)": [1.52], "N8–Si(s)": [1.99]}, "own_bonds_Å": {"C1–C5": 1.52, "C5–N8": 1.49}, "bader_charge_e": -0.26, "bader_charges_e": {"C1": -0.15, "C5": 0.3, "N8": -1.2}, "work_function_eV": {"clean": 5.09, "with_it": 4.13}, "d_band_centre_of_the_bonded_atoms_when_clean_eV": -1.17, "largest_move_of_a_slab_atom_Å": 0.25, "wavenumbers_cm-1": "898i 102 122 156 266 318 360 418 519 691 753 890 915 1014 1057 1093 1179 1238 1272 1348 1404 1435 1540 1906 2916 2929 2966 2997 3242 3333", "structure_Å": "C1 0.00 0.00 2.32; H2 -0.88 -0.17 2.97; H3 0.36 1.01 2.57; H4 -1.17 0.19 1.30; C5 1.01 -1.06 2.72; H6 1.33 -0.93 3.77; H7 0.61 -2.07 2.60; N8 2.23 -0.98 1.85; H9 2.95 -1.66 2.15; H10 2.65 -0.04 1.91; Co(s) -0.17 0.05 0.15; Si(s) 1.69 -1.33 -0.03"}}, "notes": ["No barrier was sought between the gas and its adsorbed state."], "run_times": ["a search for a fragment's poses with the learned potential PET-MAD (100 atoms): 921 s on 16 vCPUs (AMD EPYC).", "a search for a step's saddles with the learned potential PET-MAD (100 atoms): 1,399 s on 16 vCPUs (AMD EPYC).", "rev-vdW-DF2 search for a saddle and its ends in our DFT code, with the learned potential PET-MAD choosing the steps (100 atoms): 666 s on 16 vCPUs (AMD EPYC).", "rev-vdW-DF2 relaxation of a slab in our DFT code (90 atoms): 25 s on 16 vCPUs (AMD EPYC).", "rev-vdW-DF2 single point on a slab in our DFT code, with a search for lower electronic states, 3 runs (90 to 100 atoms): 59 to 470 s each on 16 vCPUs (AMD EPYC, Intel Xeon).", "r²SCAN+rVV10 single point on a slab in our DFT code, with a search for lower electronic states, 2 runs (90 to 100 atoms): 132 to 188 s each on 16 vCPUs (AMD EPYC).", "optB88-vdW single point on a slab in our DFT code, with a search for lower electronic states, 2 runs (90 to 100 atoms): 144 to 154 s each on 16 vCPUs (Intel Xeon).", "RPBE single point on a slab in our DFT code, with a search for lower electronic states, 2 runs (90 to 100 atoms): 38 to 102 s each on 16 vCPUs (AMD EPYC, Intel Xeon).", "searches for saddles and their ends with a learned potential, and not DFT (100 atoms): 17 s on one shared H100.", "rev-vdW-DF2 force constants of an adsorbate by finite differences in our DFT code, 2 runs (100 atoms): 514 to 704 s each on 16 vCPUs (AMD EPYC)."]}